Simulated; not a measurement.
{"formula": "CsTb(CO3)2", "space_group": "C2/c", "property": "refractive index and optical absorption", "method": {"name": "r²SCAN by independent particles, moved to HSE06's gap, without excitons, local fields, phonons or spin–orbit coupling", "program": "our DFT code", "known_error": "We have no test with 4f electrons held in the core, and in our tests on 54 other crystals with direct gaps over 1.2 eV, it missed the refractive index measured below the gap by 3% on average."}, "notes": ["The 4f electrons of Tb are held in the core, so every transition from or to them is missing, and the real crystal can absorb light below these onsets.", "The onsets share the error of HSE06's gap. In our tests on 19 crystals other than halides to which it gave over 6 eV, HSE06 missed the measured gap, mostly an edge of absorption, by 0.65 eV on average, and was usually too narrow.", "Coordinates of k are in the reciprocal axes of the conventional cell.", "The remaining notes are on the crystal's structure and ground state.", "Tb is calculated as trivalent, with its 4f electrons held in the core, so their moment and levels are left out. Its PAW file is pslibrary's, regenerated with an added f projector that was set by agreement with VASP.", "Tb's filled 4f level can really lie above the anions' bands, and narrow the gap greatly.", "The gap in r²SCAN is usually too narrow, unless a real 4f level lies inside it."], "structure": {"cell": {"a": 9.04, "b": 9.241, "c": 7.34, "beta": 110.93}, "sites": [["Cs", "4e", 0, 0.0963, 0.25], ["Tb", "4e", 0, 0.5925, 0.25], ["C", "8f", 0.219, 0.3711, 0.2363], ["O", "8f", 0.0832, 0.3793, 0.0919], ["O", "8f", 0.1776, 0.2234, 0.7572], ["O", "8f", 0.2402, 0.4645, 0.3727]], "relaxed_in": "r²SCAN", "starting_structure": "a calculated one from the Alexandria database"}, "values": {"refractive_index_at_long_wavelengths": 1.67, "electronic_permittivity": 2.79, "refractive_index_at_589_nm": 1.69, "refractive_index_at_589_nm_by_polarisation": {"at 20° from c": 1.63, "along b": 1.69, "at 41° from a": 1.73}, "birefringence_at_long_wavelengths": 0.093, "birefringence_at_589_nm": 0.097, "abbe_number": 60, "onset_of_direct_absorption_at_1_per_μm_eV": 6.76, "onset_above_band_gap_eV": 0.61, "onset_of_direct_absorption_at_10_per_μm_eV": 7.56, "direct_absorption_at_589_nm_per_μm": 0, "efficiency_of_an_ideal_solar_cell_0.5_μm_thick_by_direct_absorption_percent": 0.0}, "ground_state": {"method": "r²SCAN", "program": "our DFT code", "energy_above_hull_meV_per_atom": 0, "magnetic_order_without_4f_moments": "none"}, "notes_on_the_results": {"notes": ["Every transition is moved up by 1.27 eV, which makes the least direct gap 6.16 eV, as in HSE06. That is also its band gap.", "The transition across r²SCAN's least direct gap, at the zone-boundary point k = (0, 1, 0), is forbidden or nearly so: its Kane energy 2|p|²/m is under 0.01 eV. The first transition at that point whose mean Kane energy is 1 eV or more lies 1.29 eV higher.", "Direct absorption that is under 1 per μm, but can still matter in a thick piece, begins at the least direct gap of 6.16 eV.", "Some polarisation reaches 1 per μm at 6.54 eV, and at 6.97 eV all of them do, a spread of 0.43 eV. The first polarisation lies at 42° from c and the last at 14° from c, 55° apart.", "Up to 13 eV, the mean ε₂, smoothed by 0.1 eV, has peaks of 3.5 at 9.0 eV and 2.2 at 11.0 eV."]}, "run_times": {"this_property": ["Our DFT code, HSE06 single point with band energies (20 atoms, 18 k-points, bands at 4 k-points): 67 s on 16 vCPUs (Intel Xeon).", "Our DFT code, r²SCAN single point with independent-particle optics (20 atoms, 60 k-points, 30-point k-mesh for the optics, 135 bands, k·p interpolation between the k-points): 2.4 min on 4 vCPUs (Intel Xeon).", "Our DFT code, r²SCAN single point with independent-particle optics (20 atoms, 60 k-points, 1 k-point for the optics, 49 empty bands): 41 s on 4 vCPUs (Intel Xeon).", "Together these used 30 vCPU-minutes."]}}